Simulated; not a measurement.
{"series": "Exchange of X in AsX3 with HF, in the gas", "what_changes": "the ligand X", "about": "These values are gathered from the members' own records, and the series may have further members that aren't given here. A pair of members is compared in the methods that have both. The methods disagree on it if two put it in opposite orders, each by more than any stated margin, and it's otherwise too close to tell if one is within that margin. Signs are counted likewise. A percentage is null where the mean size is within the margin. Agreement between methods doesn't show that they're right.", "quantities": [{"quantity": "the reaction's enthalpy at 298 K, in kJ/mol", "methods_and_checks": ["Single points, in Gaussian bases, on PBE0-D3(BJ) structures, with shared vibrational and spin–orbit terms. CCSD(T) is in a triple-zeta basis, with MP2's correction to quadruple zeta. A member may never have been made. The check that follows covers only the members that are marked as within it. On 30 measured exchange enthalpies (nearly all the mean, per ligand, of replacing all of a centre's halides, methyls or hydrides with HF or water), ωB97M-V is off by a mean of 5 kJ/mol (11%), and passes the marks that were set beforehand."], "members": [{"member": "AsH3 (X = H)", "note": "It's within the check.", "ωB97M-V": 21.4, "PBE0-D3(BJ)": 30.2, "r²SCAN-D4": 19.3, "ωB97M(2)": 23.6, "CCSD(T)": 32.2}, {"member": "AsMe3 (X = Me)", "note": "It's within the check.", "ωB97M-V": -58.6, "PBE0-D3(BJ)": -50.0, "r²SCAN-D4": -62.6, "ωB97M(2)": -55.5, "CCSD(T)": -44.9}, {"member": "AsEt3 (X = Et)", "note": "It's within the check.", "ωB97M-V": -55.5, "PBE0-D3(BJ)": -46.7, "r²SCAN-D4": -59.6, "ωB97M(2)": -51.6, "CCSD(T)": -39.9}, {"member": "AsCl3 (X = Cl)", "note": "It's within the check.", "ωB97M-V": -2.0, "PBE0-D3(BJ)": 8.2, "r²SCAN-D4": -1.1, "ωB97M(2)": -2.3, "CCSD(T)": 4.8}, {"member": "As(NMe2)3 (X = NMe2, dimethylamido)", "ωB97M-V": -53.4, "PBE0-D3(BJ)": -48.1, "r²SCAN-D4": -58.0, "ωB97M(2)": -49.2, "CCSD(T)": -40.1}, {"member": "As(OEt)3 (X = OEt, ethoxo)", "ωB97M-V": -31.1, "PBE0-D3(BJ)": -28.0, "r²SCAN-D4": -31.4, "ωB97M(2)": -26.5, "CCSD(T)": -19.8}], "agreement": {"margin": 4.0, "all methods": {"on_each_member's_sign": {"agree": 5, "disagree": 0, "too_close_to_tell": 1}, "on_each_pair's_order": {"agree": 12, "disagree": 0, "too_close_to_tell": 3}}, "PBE0-D3(BJ) against ωB97M-V": {"on_each_member's_sign": {"agree": 5, "disagree": 0, "too_close_to_tell": 1}, "on_each_pair's_order": {"agree": 12, "disagree": 0, "too_close_to_tell": 3}, "mean_difference": 7.47, "mean_absolute_difference_as_percent_of_the_mean_size": 20.2, "mean_absolute_difference_in_changes_between_members_as_percent_of_their_mean_size": 7.9}, "r²SCAN-D4 against ωB97M-V": {"on_each_member's_sign": {"agree": 5, "disagree": 0, "too_close_to_tell": 1}, "on_each_pair's_order": {"agree": 13, "disagree": 0, "too_close_to_tell": 2}, "mean_difference": -2.37, "mean_absolute_difference_as_percent_of_the_mean_size": 7.2, "mean_absolute_difference_in_changes_between_members_as_percent_of_their_mean_size": 7.0}, "ωB97M(2) against ωB97M-V": {"on_each_member's_sign": {"agree": 5, "disagree": 0, "too_close_to_tell": 1}, "on_each_pair's_order": {"agree": 13, "disagree": 0, "too_close_to_tell": 2}, "mean_difference": 2.95, "mean_absolute_difference_as_percent_of_the_mean_size": 8.2, "mean_absolute_difference_in_changes_between_members_as_percent_of_their_mean_size": 5.4}, "CCSD(T) against ωB97M-V": {"on_each_member's_sign": {"agree": 5, "disagree": 0, "too_close_to_tell": 1}, "on_each_pair's_order": {"agree": 13, "disagree": 0, "too_close_to_tell": 2}, "mean_difference": 11.9, "mean_absolute_difference_as_percent_of_the_mean_size": 32.2, "mean_absolute_difference_in_changes_between_members_as_percent_of_their_mean_size": 9.4}}}, {"quantity": "the saddle point's enthalpy over the separate reactants at 298 K, in kJ/mol", "methods_and_checks": ["Single points, in Gaussian bases, on PBE0-D3(BJ) structures, with shared vibrational and spin–orbit terms. CCSD(T) is in a triple-zeta basis, with MP2's correction to quadruple zeta. A member may never have been made. The check that follows covers only the members that are marked as within it. A check on 9 measured activation energies (of β-hydride elimination from alkyls of B, Al and Ga, and of the decay of SiH4, Si2H6 and GeH4) missed its marks, as only 5 gave a saddle in PBE0. With ωB97M-V added for such saddles, 9 of the same cases give one, and ωB97M-V is off by a mean of 10 kJ/mol (6.3%), and most on Si2H6, whose saddle lies under its products. Its changes between like molecules are 83% off, and too few are clear for a verdict. Any complex of the two reactants isn't calculated here. Where a Lewis acid meets a base such as NH3 or H2O, the barrier from their complex can be higher by 100 kJ/mol or more."], "members": [{"member": "AsH3 (X = H)", "ωB97M-V": 221.6, "PBE0-D3(BJ)": 215.3, "r²SCAN-D4": 205.5, "ωB97M(2)": 230.6, "CCSD(T)": 243.0}, {"member": "AsMe3 (X = Me)", "ωB97M-V": 193.6, "PBE0-D3(BJ)": 189.3, "r²SCAN-D4": 175.6, "ωB97M(2)": 203.4, "CCSD(T)": 214.6}, {"member": "AsEt3 (X = Et)", "ωB97M-V": 194.5, "PBE0-D3(BJ)": 190.5, "r²SCAN-D4": 176.0, "ωB97M(2)": 203.9, "CCSD(T)": 214.7}, {"member": "AsCl3 (X = Cl)", "ωB97M-V": 101.4, "PBE0-D3(BJ)": 96.5, "r²SCAN-D4": 84.5, "ωB97M(2)": 108.9, "CCSD(T)": 115.1}, {"member": "As(NMe2)3 (X = NMe2, dimethylamido)", "note": "The saddle lies below the separate reactants, which first bind to each other.", "ωB97M-V": -0.9, "PBE0-D3(BJ)": -1.2, "r²SCAN-D4": -13.5, "ωB97M(2)": 2.6, "CCSD(T)": 10.0}, {"member": "As(OEt)3 (X = OEt, ethoxo)", "ωB97M-V": 42.5, "PBE0-D3(BJ)": 40.7, "r²SCAN-D4": 30.9, "ωB97M(2)": 50.0, "CCSD(T)": 57.6}], "agreement": {"margin": 4.0, "all methods": {"on_each_member's_sign": {"agree": 5, "disagree": 1}, "on_each_pair's_order": {"agree": 14, "disagree": 0, "too_close_to_tell": 1}}, "PBE0-D3(BJ) against ωB97M-V": {"on_each_member's_sign": {"agree": 5, "disagree": 0, "too_close_to_tell": 1}, "on_each_pair's_order": {"agree": 14, "disagree": 0, "too_close_to_tell": 1}, "mean_difference": -3.6, "mean_absolute_difference_as_percent_of_the_mean_size": 2.9, "mean_absolute_difference_in_changes_between_members_as_percent_of_their_mean_size": 2.4}, "r²SCAN-D4 against ωB97M-V": {"on_each_member's_sign": {"agree": 5, "disagree": 0, "too_close_to_tell": 1}, "on_each_pair's_order": {"agree": 14, "disagree": 0, "too_close_to_tell": 1}, "mean_difference": -15.6, "mean_absolute_difference_as_percent_of_the_mean_size": 12.4, "mean_absolute_difference_in_changes_between_members_as_percent_of_their_mean_size": 3.1}, "ωB97M(2) against ωB97M-V": {"on_each_member's_sign": {"agree": 5, "disagree": 0, "too_close_to_tell": 1}, "on_each_pair's_order": {"agree": 14, "disagree": 0, "too_close_to_tell": 1}, "mean_difference": 7.78, "mean_absolute_difference_as_percent_of_the_mean_size": 6.2, "mean_absolute_difference_in_changes_between_members_as_percent_of_their_mean_size": 2.3}, "CCSD(T) against ωB97M-V": {"on_each_member's_sign": {"agree": 5, "disagree": 0, "too_close_to_tell": 1}, "on_each_pair's_order": {"agree": 14, "disagree": 0, "too_close_to_tell": 1}, "mean_difference": 17.0, "mean_absolute_difference_as_percent_of_the_mean_size": 13.6, "mean_absolute_difference_in_changes_between_members_as_percent_of_their_mean_size": 4.8}}}]}